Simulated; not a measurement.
{"formula": "Rb2Cd(SeO3)2", "space_group": "R-3m", "property": "point defect", "of": {"defect": "Fe on Cd's site"}, "method": {"name": "r²SCAN supercell at one k-point, searched from several starting structures in PBEsol, corrected for its size, and set against HSE06's band edges", "program": "VASP 6.6.1, with our DFT code for the band edges and the permittivity, and pydefect 0.10.1 for the correction", "known_error": "Twenty-nine levels of Ti to Cu, nearly all in tetrahedral semiconductors, were 0.2 eV from measured ones on average, but both in gaps of over 3.5 eV were 0.8 too high; formation energies were 0.5 eV off for Schottky and Frenkel pairs, nearly all in halides, and a like calculation of neutral oxygen vacancies was 0.8 eV off."}, "notes": ["Charges from +4 to −4 were calculated, in a supercell of 66 atoms whose images lie 11.0 Å apart. There, at one mean-value k-point, away from Γ, VASP relaxed 51 defect structures with PBEsol, and then, with r²SCAN, the best at each charge that the defect held. A relaxation stops, often at its first step in the second functional, once it is predicted to gain under 4 meV more in the first or 8 meV in the second, and that gain is counted. One that runs out of steps may have up to 50 meV left. The size correction (after Kumagai and Oba) uses a static permittivity of 5.0 to 9.0 by axis.", "An electron that might trap itself beside it wasn't sought. Only the nearest neighbours are listed, so longer bonds may be left out.", "The remaining notes are on the crystal's structure and ground state.", "The gap in r²SCAN is typically 20 to 30% too narrow, by our tests."], "caution": "Some of these results are doubtful; see the notes after them.", "structure": {"cell": {"a": 5.756, "c": 19.718}, "sites": [["Rb", "6c", 0, 0, 0.1968], ["Cd", "3a", 0, 0, 0], ["Se", "6c", 0, 0, 0.3732], ["O", "18h", 0.1546, 0.8454, 0.5903]], "relaxed_in": "r²SCAN", "starting_structure": "a measured one from the Crystallography Open Database"}, "values": {"stable_charges": null, "transition_levels": null, "formation_energy_with_fermi_level_at_valence_band_top_eV": null, "formation_energy_with_fermi_level_in_mid_gap_eV": null}, "ground_state": {"method": "r²SCAN", "program": "our DFT code", "energy_above_hull_meV_per_atom": 0, "magnetic_order": "none"}, "notes_on_the_results": {"notes": ["The band edges are HSE06's, by our DFT code, 5.4 eV apart. Aligned by the mean electrostatic potential, HSE06's valence-band top lies 0.63 eV below r²SCAN's, and its conduction-band bottom 0.37 eV above r²SCAN's, whose gap is 4.44 eV with the supercell's settings. Unless it is said below, a deep level stays put while those edges move, so its depth changes by that edge's shift.", "The defect's levels aren't settled, since at a charge of −4 the whole cell rearranged. Started from the same rearrangement, the perfect supercell gains nothing that matters in PBEsol, so the rearrangement is the defect's own, and reaches too far for this cell.", "The study goes on without counting those runs of the defect, so none of the numbers below is settled. As the Fermi level rises through the gap, the defect's charge goes from +2 to +1, then 0, then −3. (+2/+1) lies 0.14 eV above the valence-band top and 5.30 eV below the conduction-band bottom. (+1/0) lies 2.68 eV above the valence-band top and 2.77 eV below the conduction-band bottom. (0/−3) lies 5.18 eV above the valence-band top and 0.27 eV below the conduction-band bottom. It takes more than one electron at once (negative U), and there the charge −1 lies 0.53 eV higher and −2 lies 0.96 eV higher.", "At a charge of 0, with four unpaired electrons and 94% of the atoms' spin on one Fe, it has 6 O at 2.14 to 2.18 Å, where Cd had 6 O at 2.33 Å. At a charge of +1, with five unpaired electrons and 86% of the atoms' spin on one Fe, it has 6 O at 2.06 Å, where Cd had 6 O at 2.33 Å. At a charge of +2, with four unpaired electrons and 89% of the atoms' spin on one Fe, it has 6 O at 1.86 to 2.04 Å, where Cd had 6 O at 2.33 Å. At a charge of −3, with three unpaired electrons and 86% of the atoms' spin on one Fe, it has 3 O at 1.79 to 2.20 Å, where Cd had 6 O at 2.33 Å (of which 3 O are now 3.54 to 4.44 Å away), and lies 1.2 Å off the site, and 2 O atoms have moved 1.7 to 2.0 Å off their sites.", "Formation energy, not settled: 0.61 eV with the Fermi level in mid-gap (−2.22 eV at the valence-band top and −0.20 eV at the conduction-band bottom), under the conditions of growth that favour the defect most, with chemical potentials, counted from the elements at 0 K, of −2.20 eV for Fe and −2.00 eV for Cd, in equilibrium with elemental Se, solid Fe₂O₃ from the Materials Project, solid Rb₂SeO₄ from the Materials Project and solid RbFe(SeO₃)₂ (structure by analogy). Where the energy is below zero, the defect would form until it had moved the Fermi level.", "At a charge of +1 the defect can capture an electron from the conduction-band bottom, which frees 2.77 eV. Its luminescence isn't settled, since its levels aren't, so these numbers are only for information. The atoms then move, by 2.1 amu^½ Å in mass-weighted distance, and give 0.81 eV to phonons, so the emission peaks at 1.96 eV. Of that relaxation, 0.36 eV is the correction for the cell's size, mostly for the ions' polarisation beyond it. The motion and its forces are only those within the cell. By the forces that set off that motion, the phonons' mean energy is 62 meV, and so the Huang–Rhys factor is 13. That makes the band 0.53 eV wide at half its height in the cold, and 0.58 eV at 300 K. The two states' parabolas cross 1.2 eV up, which is the classical barrier to capture without light. Any error in HSE06's gap passes into these energies.", "At a charge of −1 and −4 at least one starting structure didn't settle, or rearranged the whole cell, and is left out. Where Fe has a partly filled d or f shell, its levels are less sure, since r²SCAN misplaces such a shell. The spin isn't settled, since with two unpaired electrons the charge of +2 lies only about 0.10 eV higher than with four. That near the valence-band top, and at so high a charge, (+2/+1) may not lie in the gap at all, given the error of the correction for the cell's size. That near the conduction-band bottom, and at so high a charge, (0/−3) may not lie in the gap at all, given the error of the correction for the cell's size.", "These further numbers aren't settled. Another state at a charge of −4 isn't counted, since the whole cell rearranged. If it is counted, then by r²SCAN's own states, at +4, +3, +2, +1, 0, −1, −2, −3 and −4, the uncounted state at a charge of −4 misses being stable by 0.99 eV."]}, "run_times": {"this_property": ["Our DFT code, r²SCAN single point (11 atoms, 4×4×4 k-mesh): 9 s on 4 vCPUs (Intel Xeon).", "Our DFT code, HSE06 single point with band energies (11 atoms, 36 k-points, bands at 3 k-points): 24 s on 16 vCPUs (Intel Xeon).", "Our DFT code, r²SCAN single point with band energies (11 atoms, 108 k-points, bands at 4 k-points): 11 s on 4 vCPUs (Intel Xeon).", "Our DFT code, r²SCAN DFPT Γ-point phonons, permittivity and Born charges with their ground state (11 atoms, 4×4×4 k-mesh, further k-points of its own for the field's response): 36 s on 16 vCPUs (Intel Xeon).", "pydefect, finite-size charge corrections, 57 runs: 2 to 4 s each on 4 vCPUs, summing to 2.5 min.", "Its runs, timed or not, include those on the perfect crystal, and any on an element, but not those behind its hull of competing phases."]}}